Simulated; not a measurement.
{"formula": "NiBSe3", "space_group": "C2/m", "property": "band gap", "method": {"name": "HSE06, without phonons or spin–orbit coupling, but for the values that name the coupling", "program": "dft", "known_error": "In our tests on eight compounds of Cr, Fe, Co or Ni without moments, HSE06's gap was always wider than the measured one, by 0.5 to 2.3 eV, about as much as it lay above plain r²SCAN's."}, "notes": ["HSE06's band edges were sought on its k-mesh, at points where the ground state's bands lie at or near their edges, and where its own levels pointed to a narrower gap. So a place that symmetry doesn't fix is usually taken from those bands, and is only rough.", "The change that spin–orbit coupling makes to the gap is from HSE06 made self-consistent with it.", "Coordinates of k are in the reciprocal axes of the conventional cell."], "values": {"band_gap_eV": 0.41, "gap_type": "indirect", "valence_top_at": "Γ", "conduction_bottom_at": "near k = (0.24, 0.65, 0.28)", "least_direct_gap_eV": 0.6, "least_direct_gap_at": "Γ", "band_gap_with_spin_orbit_eV": 0.26, "least_direct_gap_with_spin_orbit_eV": 0.45}, "structure": {"cell": {"a": 5.802, "b": 10.04, "c": 6.479, "beta": 107.37}, "sites": [["Ni", "4g", 0, 0.1666, 0], ["B", "4i", 0.4543, 0, 0.8637], ["Se", "4i", 0.2383, 0, 0.2329], ["Se", "8j", 0.2473, 0.3298, 0.2311]], "relaxed_in": "r²SCAN+rVV10", "starting_structure": "a calculated one, made by putting other elements into a structure from the Materials Project or the Crystallography Open Database and relaxing it with the learned potential PET-OMat"}, "ground_state": {"method": "r²SCAN+rVV10", "program": "dft", "energy_above_hull_meV_per_atom": 27, "band_gap_eV": 0.11, "magnetic_order": "none"}, "run_times": {"this_property": ["HSE06 single point with band energies, 4 runs (10 atoms): from 28 s (63 k-points, bands at 7 k-points) to 50 s (100 k-points, bands at 5 k-points) on 16 vCPUs (AMD EPYC), summing to 2.5 min.", "HSE06 single point, 2 runs (10 atoms): 69 s (63 k-points) and 78 s (100 k-points) on 16 vCPUs (AMD EPYC).", "r²SCAN+SOC single point with band energies (10 atoms, 63 k-points, with a search for the band edges over many further k-points): 25 s on 16 vCPUs (AMD EPYC).", "HSE06+SOC single point with band energies, 2 runs (10 atoms, 63 k-points): 2.4 min (bands at 2 k-points) and 2.4 min (bands at 5 k-points) on 32 vCPUs (AMD EPYC).", "r²SCAN single point, 2 runs (10 atoms): 16 s (60 k-points) and 26 s (245 k-points) on 4 vCPUs (AMD EPYC).", "r²SCAN single point with band energies (10 atoms, 135 k-points, bands at 216 k-points): 14 s on 16 vCPUs (AMD EPYC).", "r²SCAN single point with band energies (10 atoms, 135 k-points, bands at 42 k-points): 23 s on 4 vCPUs (AMD EPYC).", "Together these used 4.1 vCPU-hours."]}}